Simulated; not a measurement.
{"property": "segregation of a dopant, solute or vacancy to a planar fault", "host": "Ir", "host_structure": "fcc", "fault": "coherent twin boundary on (1 1 1)", "guest": "In on a site of Ir", "series": ["Guests on sites of Ir at the coherent twin boundary on (1 1 1) in fcc Ir"], "definition": "A segregation energy is that of the cell with the guest at a site, less that with it at the reference, 8.9 Å from the fault's middle. A negative one means that the fault binds the guest.", "method": "r²SCAN, with plane waves and PAW, in a fixed periodic cell of 192 sites, in which the faults lie 18 Å apart and the guest 9.4 Å from its images. The learned potential PET-MAD, which knows no charge, relaxed 15 starts, with the guest or its neighbours pushed off each site. r²SCAN relaxed every atom, from each ideal site, keeping each start's symmetry. The plane waves faded out smoothly about a cutoff of 570 eV, with Gaussian smearing of 0.2 eV, and energies are taken to zero width. It was relaxed on 4×4×1 k-points, and its energy is on 7×7×2. The DFT code's search for lower electronic states ran on each final structure, on the coarser mesh, and included magnetic ones. PBEsol and RPBE repeated the main sites as single points on r²SCAN's structures, at 330 and 330 eV. The structures were scaled by 0.996 for PBEsol and 1.011 for RPBE, which brings the pure host to that functional's own volume. There is no spin–orbit coupling, and no vibration or temperature. Neighbours are listed out to 3.32 Å, or to 1.22 times the nearest one's distance if that is more.", "known_errors": "No segregation energy has been checked directly. The changes that they imply in an intrinsic fault's energy missed their check against four measured alloys of Cu and Ag, with 5 to 10% of solute: all fell, as measured, but the median error was 75% (8 mJ/m²), and the three of Cu fell too far. Wider or longer cells, or denser k-meshes, moved the energies of ten substitutional solutes in nonmagnetic elemental metals by 0.005 eV (5%) on average, and at most by 0.02. Larger cells weren't tried in compounds. A search with three times the starts and no symmetry changed one of 13 cases drawn at random, none of them an interstitial, by over 0.01 eV. That was Ni in TiN, by 0.06, which can leave its site in several directions. A metal's expansion is an estimate, corrected by the finer mesh's stress and a guessed stiffness, and can differ by 0.05 Å from its relaxed structure's.", "segregation_energy_on_the_site_nearest_the_fault's_middle_eV": {"r2SCAN": -0.136, "PBEsol": -0.138, "RPBE": -0.127}, "agreement": "The methods agree on the sign. They span 0.011, or 8% of their mean size.", "sites": [{"height_ang": 0.0, "segregation_energy_eV": {"r2SCAN": -0.136, "PBEsol": -0.138, "RPBE": -0.127}, "r2SCAN": {"without_the_guest": {"stacking": "hexagonal", "neighbours_ang": "6 Ir at 2.719, 6 Ir at 2.727", "bader_charge_e": -0.02}, "neighbours_ang": "6 Ir at 2.764, 6 Ir at 2.770", "move_off_the_site_ang": 0.0, "bader_charge_e": 1.02, "segregation_on_the_coarser_mesh_eV": -0.119}}, {"height_ang": -2.23, "segregation_energy_eV": {"r2SCAN": -0.105, "PBEsol": -0.086, "RPBE": -0.084}, "r2SCAN": {"without_the_guest": {"stacking": "cubic", "neighbours_ang": "3 Ir at 2.710, 6 Ir at 2.719, 3 Ir at 2.727", "bader_charge_e": 0.01}, "neighbours_ang": "6 Ir at 2.756, 3 Ir at 2.773, 3 Ir at 2.778", "move_off_the_site_ang": 0.02, "bader_charge_e": 1.05, "segregation_on_the_coarser_mesh_eV": -0.104}}, {"height_ang": -4.44, "segregation_energy_eV": {"r2SCAN": 0.064}, "r2SCAN": {"without_the_guest": {"stacking": "cubic", "neighbours_ang": "3 Ir at 2.710, 9 Ir at 2.720", "bader_charge_e": 0.0}, "neighbours_ang": "6 Ir at 2.757, 6 Ir at 2.770", "move_off_the_site_ang": 0.01, "bader_charge_e": 1.04, "segregation_on_the_coarser_mesh_eV": 0.067}}, {"height_ang": -6.66, "segregation_energy_eV": {"r2SCAN": 0.016}, "r2SCAN": {"without_the_guest": {"stacking": "cubic", "neighbours_ang": "12 Ir at 2.720", "bader_charge_e": 0.0}, "neighbours_ang": "6 Ir at 2.758, 6 Ir at 2.775", "move_off_the_site_ang": 0.0, "bader_charge_e": 1.03, "segregation_on_the_coarser_mesh_eV": 0.026}}, {"height_ang": -8.88, "role": "the reference", "stands_at_eV": 0.0, "r2SCAN": {"without_the_guest": {"stacking": "cubic", "neighbours_ang": "12 Ir at 2.719", "bader_charge_e": 0.0}, "neighbours_ang": "6 Ir at 2.758, 6 Ir at 2.773", "move_off_the_site_ang": 0.0, "bader_charge_e": 1.03}}], "change_in_the_fault's_energy_for_each_percent_of_those_sites_mJ_per_m2": {"about": "It's an estimate for dilute guests spread at random, with no segregation. One part sums the energies on the 5 atomic planes of Ir nearest the fault, and is uncertain by about 2.0, from the reference alone. The other is from the fault's own stress, as each per cent changes the lattice by +0.109%, taken as alike along all axes.", "r2SCAN": -6.5, "its_parts": {"from_the_sites": -5.5, "from_the_lattice": -1.0}}, "relaxation_volume_at_the_reference_from_the_cell's_pressure_r2SCAN_ang3": 4.6, "clean_fault_r2SCAN": {"energy_mJ_per_m2": 203, "expansion_along_the_normal_ang": 0.0, "volume_for_each_site_ang3": 14.22}, "perfect_crystal_r2SCAN": {"space_group": "Fm-3m (225)", "unstrained_cell_to_which_the_indices_refer": {"a_ang": 3.845, "b_ang": 3.845, "c_ang": 3.845, "alpha": 90.0, "beta": 90.0, "gamma": 90.0}, "bulk_modulus_at_fixed_shape_and_sites_GPa": 377}, "structures_r2SCAN": {"about": "The atoms are those nearest the guest, in Å from it, with z along the fault's normal.", "cell_ang": [[8.157, -4.709, 0.0], [0.0, 9.419, 0.0], [0.0, 0.0, 35.528]], "at_a_height_of_0.0_ang": ["In 0.000 0.000 0.000", "Ir 1.376 2.398 0.000", "Ir 2.764 -0.007 0.000", "Ir -1.389 -2.390 0.000", "Ir 1.389 -2.390 0.000", "Ir -2.764 -0.007 0.000", "Ir -1.376 2.398 0.000", "Ir -1.381 0.797 -2.264", "Ir -1.381 0.797 2.264", "Ir 0.000 -1.595 -2.264", "Ir 0.000 -1.595 2.264", "Ir 1.381 0.797 -2.264", "Ir 1.381 0.797 2.264", "Ir -2.712 -1.566 -2.230", "Ir -2.712 -1.566 2.230", "Ir 2.712 -1.566 -2.230", "Ir 2.712 -1.566 2.230", "Ir 0.000 3.131 -2.230", "Ir 0.000 3.131 2.230", "Ir 4.075 2.353 0.000", "Ir 0.000 -4.705 0.000", "Ir -4.075 2.353 0.000", "Ir -1.360 -0.785 -4.446", "Ir -1.360 -0.785 4.446", "Ir 0.000 1.570 -4.446", "Ir 0.000 1.570 4.446", "Ir 1.360 -0.785 -4.446", "Ir 1.360 -0.785 4.446", "Ir -2.720 3.140 -2.239", "Ir -2.720 3.140 2.239"], "at_the_reference": ["In 0.000 0.000 0.000", "Ir 1.379 2.388 0.000", "Ir 2.758 0.000 0.000", "Ir -1.379 -2.388 0.000", "Ir 1.379 -2.388 0.000", "Ir -2.758 0.000 0.000", "Ir -1.379 2.388 0.000", "Ir 1.384 0.799 -2.267", "Ir -1.384 -0.799 2.267", "Ir 1.384 -0.799 2.267", "Ir 0.000 -1.598 -2.267", "Ir 0.000 1.598 2.267", "Ir -1.384 0.799 -2.267", "Ir 2.711 1.565 2.219", "Ir -2.711 -1.565 -2.219", "Ir 0.000 -3.131 2.219", "Ir 2.711 -1.565 -2.219", "Ir -2.711 1.565 2.219", "Ir 0.000 3.131 -2.219", "Ir 4.078 2.355 0.000", "Ir 0.000 4.709 0.000", "Ir 4.078 -2.355 0.000", "Ir 2.722 -3.140 2.227", "Ir 1.359 -3.927 -2.227", "Ir -1.359 3.927 2.227", "Ir -2.722 3.140 -2.227", "Ir 1.360 0.785 4.454", "Ir -1.360 -0.785 -4.454", "Ir 0.000 -1.571 4.454", "Ir 1.360 -0.785 -4.454"]}, "run_times": ["r²SCAN relaxation of the perfect crystal, in the DFT code (1 atoms): 14 s on 8 vCPUs (AMD EPYC).", "r²SCAN relaxation of a fault, with single points of it and of the perfect crystal, in the DFT code, in which at least one calculation stopped for want of memory (16 atoms): 831 s on 16 vCPUs (AMD EPYC).", "a search of a guest's sites and forms on the learned potential PET-MAD (192 atoms): 111 s on 16 vCPUs (AMD EPYC).", "r²SCAN runs of the wide cell without a guest, in the DFT code (192 atoms): 170 s on 16 vCPUs (AMD EPYC).", "r²SCAN runs of the wide cell without a guest, in the DFT code (192 atoms): 569 s on 32 vCPUs (AMD EPYC).", "r²SCAN relaxation and single point of a guest at one site, in the DFT code, 5 runs (192 atoms): 1,893 to 3,045 s each on 32 vCPUs (AMD EPYC, Intel Xeon).", "PBEsol search for the perfect crystal's volume, in the DFT code (1 atoms): 5 s on 8 vCPUs (AMD EPYC).", "PBEsol single points on r²SCAN's structures, in the DFT code, 3 runs (192 atoms): 780 to 1,973 s each on 16 vCPUs (AMD EPYC, Intel Xeon).", "RPBE search for the perfect crystal's volume, in the DFT code (1 atoms): 4 s on 8 vCPUs (AMD EPYC).", "RPBE single points on r²SCAN's structures, in the DFT code, 3 runs (192 atoms): 1,214 to 1,701 s each on 16 vCPUs (AMD EPYC, Intel Xeon)."]}